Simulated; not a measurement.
{"formula": "Sc5In", "space_group": "Cm", "property": "magnetic ground state among collinear orders", "method": {"name": "r²SCAN", "program": "dft", "known_error": "On metals with no moment on V to Ni or in an f shell in our tests, it told rightly whether a magnet has a net moment or is an antiferromagnet in 4 of 7, gave moments to 7 of 18 that have no magnetic order, and made weak magnets' moments several times too large. Its competing phases and elements may have used any of our builds. Put on one zero, their energies agreed within 0.13 meV per atom in nine of ten, but about one magnetic run in fifty ended in another state."}, "notes": ["The moments are spins alone, and a site's is that within a sphere whose radius is about 0.4 of its atom's shortest bond.", "A label such as Sc1 counts that element's sites, in the structure's order.", "r²SCAN can give a metal moments that are too large, or that the real one lacks, and can choose the wrong order."], "caution": "Some of these results are doubtful; see the notes after them.", "structure": {"cell": {"a": 11.817, "b": 3.284, "c": 7.677, "beta": 104.51}, "sites": [["Sc", "2a", 0, 0, 0], ["Sc", "2a", 0.0374, 0, 0.6124], ["Sc", "2a", 0.3172, 0, 0.6723], ["Sc", "2a", 0.3689, 0, 0.272], ["Sc", "2a", 0.6464, 0, 0.3375], ["In", "2a", 0.7153, 0, 0.9494]], "relaxed_in": "r²SCAN", "starting_structure": "a calculated one from the Alexandria database"}, "values": {"magnetic_order": "antiferromagnetic", "kind_of_order_is_decided_in_this_method": true, "net_moment_μB_per_formula_unit": 0.0, "site_moments_μB": {"Sc1": [0.36, -0.36], "Sc2": [0.08, -0.08], "Sc3": [0.08, -0.08], "Sc4": [0.15, -0.15], "Sc5": [0.43, -0.43]}, "list_of_orders": [{"order": "spins opposed in all of the Sc1–Sc5 pairs at 5.44 Å (0.4 μB on only 2/5 of the Sc)", "energy_meV_per_magnetic_atom": -9.1}, {"order": "spins opposed in all of the Sc1–Sc3 pairs at 5.00 Å and all of the Sc1–Sc5 pairs at 5.44 Å", "energy_meV_per_magnetic_atom": -1.7}, {"order": "parallel spins", "energy_meV_per_magnetic_atom": 0}]}, "ground_state": {"method": "r²SCAN", "program": "dft", "energy_above_hull_meV_per_atom": 74}, "notes_on_the_results": {"notes": ["By their coarse meshes of k-points, the list's energies can be several meV off.", "Another structure of this formula, one from Alexandria in space group Cmmm, lies 25 meV per atom below the crystal.", "Spins are parallel out to 3.28 Å, and opposed in all of the Sc1–Sc5 pairs at 5.44 Å and in none at 5.63 Å. That leaves out the Sc atoms with smaller moments. The spins form (100) layers 1.7 to 4.0 Å apart, two up and two down.", "This is the lowest state found from 26 collinear starts. The list's distances and energies, per magnetic atom, are from rougher runs with fewer k-points, on the structure relaxed from parallel spins. The order that ends lowest has all of Sc4–Sc5 at 3.17 Å and all of Sc1–Sc5 at 5.44 Å opposed. With the two compared states relaxed and with the full k-points, this state lies 10.8 meV per magnetic atom below parallel spins. The list leaves out further states, from +4.1 up. The atoms that count as magnetic here are 2/5 of the Sc."]}}